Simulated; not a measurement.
{"formula": "C11H16N2O6Zn", "space_group": "P1", "property": "Seebeck coefficient against doping and temperature", "of": {"carriers": "holes"}, "method": {"name": "Boltzmann equation at a constant relaxation time, on r²SCAN's bands with spin–orbit coupling and without rVV10", "program": "The DFT code and BoltzTraP2 26.3.1", "known_error": "In our only tests with gaps over 1 eV in r²SCAN, on three oxides and TiCoSb, whose gaps reach 2.2 eV, it fell short of all 14 measured coefficients, typically by a third."}, "notes": ["BoltzTraP2 interpolated the bands from 173 k-points that symmetry leaves distinct, and misses further points near the edges by about 1 meV.", "Each mass is that of one parabolic band with as many holes and the same conductivity or Seebeck coefficient.", "While one sign of carrier conducts, the coefficient depends on how the relaxation time changes with energy, and not on its length. The second set of values has scattering in proportion to the density of states, which in doped crystals missed measurements by more, nearly always falling short, and sometimes had the wrong sign.", "The highest power factor is sought among the dopings of 10¹⁷ to 10²¹ per cm³ that give the coefficient the carriers' own sign, and leave the Fermi level within 0.5 eV of the gap.", "Doping only moves the Fermi level in the static crystal's bands, which is crude at 10²¹ per cm³. Phonon drag and polarons are left out, and whether the crystal can be so doped or so heated isn't calculated.", "The remaining notes are on the crystal's structure and ground state.", "The gap in r²SCAN+rVV10 is typically 20 to 30% too narrow, by our tests."], "caution": "Some of these results are doubtful; see the notes after them.", "values": {"net_doping_per_cm3": [1e+18, 1e+19, 1e+20, 1e+21], "seebeck_coefficient_microvolt_per_K": {"300 K": [716, 517, 318, 112], "600 K": [750, 552, 353, 149], "900 K": [782, 583, 385, 185]}, "seebeck_coefficient_with_scattering_by_density_of_states_microvolt_per_K": {"300 K": [707, 508, 311, 110], "600 K": [744, 546, 347, 142], "900 K": [774, 576, 377, 177]}, "seebeck_coefficient_by_axis_microvolt_per_K": {"best conducting": {"300 K": [715, 517, 317, 107], "600 K": [742, 544, 345, 138], "900 K": [768, 570, 371, 169]}, "second": {"300 K": [712, 513, 317, 141], "600 K": [786, 588, 390, 195], "900 K": [824, 626, 428, 232]}, "third": {"300 K": [747, 548, 351, 158], "600 K": [825, 627, 429, 235], "900 K": [872, 673, 475, 278]}}, "conductivity_over_relaxation_time_1e18_per_ohm_m_s": {"300 K": [0.0049, 0.049, 0.48, 4.2], "600 K": [0.0032, 0.032, 0.31, 2.7], "900 K": [0.0022, 0.022, 0.22, 1.9]}, "conductivity_over_relaxation_time_by_axis_1e18_per_ohm_m_s": {"best conducting": {"300 K": [0.013, 0.13, 1.3, 11], "600 K": [0.0082, 0.081, 0.8, 6.8], "900 K": [0.0053, 0.053, 0.53, 4.5]}, "second": {"300 K": [0.0012, 0.012, 0.12, 0.98], "600 K": [0.00093, 0.0092, 0.092, 0.86], "900 K": [0.00077, 0.0077, 0.077, 0.73]}, "third": {"300 K": [0.00044, 0.0044, 0.043, 0.42], "600 K": [0.00043, 0.0043, 0.043, 0.43], "900 K": [0.00044, 0.0044, 0.044, 0.44]}}, "fermi_level_below_the_valence_band_top_eV": {"300 K": [-0.17, -0.11, -0.05, 0.03], "600 K": [-0.38, -0.26, -0.14, -0.01], "900 K": [-0.61, -0.43, -0.25, -0.06]}, "conductivity_mass_in_electron_masses": {"300 K": [5.8, 5.8, 5.8, 6.7], "600 K": [8.9, 8.9, 9.0, 11], "900 K": [13, 13, 13, 15]}, "seebeck_mass_in_electron_masses": {"300 K": [5.6, 5.6, 5.5, 4.1], "600 K": [3.7, 3.7, 3.6, 3.0], "900 K": [3.1, 3.1, 3.1, 2.8]}, "highest_power_factor_over_relaxation_time_1e10_W_per_m_K2_s": {"300 K": 7.1, "600 K": 6.6, "900 K": 6.5}, "doping_at_that_power_factor_per_cm3": {"300 K": 4e+20, "600 K": 6e+20, "900 K": 9e+20}, "seebeck_coefficient_at_that_power_factor_microvolt_per_K": {"300 K": 190, "600 K": 198, "900 K": 198}, "gap_of_these_bands_eV": 4.1}, "structure": {"cell": {"a": 6.108, "b": 6.914, "c": 8.677, "alpha": 101.89, "beta": 104.39, "gamma": 112.24}, "sites": [["N", "1a", -0.0018, 0.0041, 0], ["N", "1a", 0.3488, 0.6954, 0.3934], ["H", "1a", 0.0405, 0.2438, 0.8786], ["H", "1a", 0.113, 0.57, 0.2154], ["H", "1a", 0.1634, 0.0605, 0.8185], ["H", "1a", 0.1299, 0.6432, 0.5428], ["H", "1a", 0.1507, 0.2295, 0.3344], ["H", "1a", 0.1828, -0.0161, 0.3172], ["H", "1a", 0.3468, 0.2976, 0.1199], ["H", "1a", 0.4494, 0.6494, 0.9764], ["H", "1a", 0.4438, 0.4433, 0.8469], ["H", "1a", 0.4912, 0.8565, 0.8123], ["H", "1a", 0.598, 0.7632, 0.2665], ["H", "1a", 0.6519, 0.1971, 0.4224], ["H", "1a", 0.6343, 0.436, 0.4053], ["H", "1a", 0.8255, 0.3774, 0.1152], ["H", "1a", 0.8781, 0.047, 0.047], ["H", "1a", 0.9843, 0.9833, 0.5288], ["Zn", "1a", 0.8973, 0.6668, 0.9552], ["C", "1a", 0.0028, 0.0694, 0.8477], ["C", "1a", 0.2594, 0.1303, 0.1265], ["C", "1a", 0.2671, 0.1494, 0.307], ["C", "1a", 0.3218, 0.7217, 0.5435], ["C", "1a", 0.414, 0.0128, 0.0811], ["C", "1a", 0.5257, 0.8408, 0.6951], ["C", "1a", 0.5385, 0.2856, 0.4332], ["C", "1a", 0.5675, 0.3587, 0.6169], ["C", "1a", 0.5835, 0.7883, 0.3906], ["C", "1a", 0.7698, 0.9348, 0.6924], ["C", "1a", 0.7973, 0.908, 0.5356], ["O", "1a", 0.2934, 0.8041, 0.0074], ["O", "1a", 0.3779, 0.2915, 0.6587], ["O", "1a", 0.5334, 0.5532, 0.9646], ["O", "1a", 0.6474, 0.1225, 0.1212], ["O", "1a", 0.795, 0.4906, 0.7182], ["O", "1a", 0.9667, 0.4939, 0.1023]], "relaxed_in": "r²SCAN+rVV10", "starting_structure": "a measured one from the Crystallography Open Database"}, "ground_state": {"method": "r²SCAN+rVV10", "program": "dft", "energy_above_hull_meV_per_atom": 128, "magnetic_order": "none"}, "notes_on_the_results": {"notes": ["The holes are so heavy that they may hop rather than move in bands, which the calculation assumes.", "The bands have a gap of 4.10 eV, against a gap of 4.10 eV without spin–orbit coupling.", "Within 0.3 eV of their top, the valence bands have maxima at the zone-boundary point k = (0.5, 0, 0) (one valley), at the zone-boundary point k = (0, 0.5, −0.5) (one valley, 0.19 eV lower) and at the zone-boundary point k = (−0.5, 0.5, 0.5) (one valley, 0.28 eV lower). Here k is in the reciprocal axes of the conventional cell. Valleys with a barrier of under 15 meV between them count as one.", "The values without an axis are for grains of all orientations side by side. In so low a symmetry the axes are the conductivity's principal ones, which are found anew at each doping and temperature. It can conduct under 5% as well along the third as it does at best, so the coefficient there is of little use."]}, "run_times": {"this_property": ["r²SCAN single point, 2 runs (36 atoms): 9 s (40 k-points) and 16 s (120 k-points) on 16 vCPUs (AMD EPYC).", "r²SCAN single point with band energies, 3 runs (36 atoms, 40 k-points): from 10 s (bands at 15 k-points) to 24 s (bands at 155 k-points) on 16 vCPUs (AMD EPYC), summing to 47 s.", "r²SCAN+SOC single point with band energies, 2 runs (36 atoms, 40 k-points): 61 s (bands at 62 k-points) and 94 s (bands at 147 k-points) on 16 vCPUs (AMD EPYC).", "BoltzTraP2, band interpolation and Boltzmann transport (36 atoms, 20 bands, 173 irreducible k-points): 6 s on 4 vCPUs (Intel Xeon).", "BoltzTraP2, band interpolation and search for valleys (36 atoms, 20 bands, 173 irreducible k-points): 2 s on 4 vCPUs (Intel Xeon).", "Together these used 61 vCPU-minutes."]}}